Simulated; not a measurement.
{"formula": "Li5MnBr8", "space_group": "Cmmm", "property": "magnetic ordering temperature, exchange couplings and magnons", "method": {"name": "r²SCAN+U (U = 1.7 eV on Mn) fit to collinear orders' energies, with a classical Monte Carlo", "program": "The DFT code and UppASD 6.0.2", "known_error": "On oxides and fluorides with a U it was mostly too low, and came within a quarter of the measured ordering temperature for 7 of 9 in our first test but only 1 of 11 in a second, where it gave 0.1 to 2 times the measured one, and it was far too high for a ferromagnetic iodide."}, "notes": ["These values belong to the calculated collinear order, which may well not be the real one, and another order would have others.", "The couplings are from the energies of collinear orders, with the relaxed crystal held. 10 runs were made, in cells of up to 28 atoms. The k-meshes have 30 to 36 points.", "The Curie–Weiss temperature is much rougher than an ordering temperature, and can have the wrong sign where couplings compete.", "With the same couplings, quantum spins S would have mean-field and Curie–Weiss temperatures (S + 1)/S times as large as these classical ones.", "With a U the couplings and magnons may still be too strong. Classical spins order too low, which can hide that in the temperature.", "The remaining notes are on the crystal's structure and ground state.", "In our tests on five chlorides and bromides, the gap in r²SCAN with a U was up to 1.5 eV too narrow.", "r²SCAN+U can choose the wrong magnetic order, or give one to a crystal that really has none."], "caution": "Some of these results are doubtful; see the notes after them.", "values": {"neel_temperature_K": null}, "structure": {"cell": {"a": 7.633, "b": 11.31, "c": 7.593}, "sites": [["Li", "2a", 0, 0, 0], ["Li", "8m", 0.25, 0.25, 0.2442], ["Mn", "2d", 0, 0, 0.5], ["Br", "4i", 0, 0.2496, 0], ["Br", "4j", 0, 0.243, 0.5], ["Br", "8o", 0.2329, 0, 0.2661]], "relaxed_in": "r²SCAN+U (U = 1.7 eV on Mn)", "starting_structure": "a guess, made by putting other elements into a structure that a learned potential had relaxed, and scaling its cell"}, "ground_state": {"method": "r²SCAN+U", "program": "dft", "energy_above_hull_meV_per_atom": 25, "magnetic_order": "antiferromagnetic", "kind_of_order_is_decided_in_this_method": false}, "notes_on_the_results": {"notes": ["The fit is too poor for any of the figures below to be given as a value. Such a misfit comes from couplings of more than two spins, from orbitals that are filled differently in different orders, or from longer couplings than could be fitted.", "They are fitted to E = −Σ J e·e over pairs of unit vectors, so a positive J favours parallel spins. There are 3 couplings, out to 7.6 Å, which take in those of longer bonds. Of the couplings, 1 is too small to tell from none, and taken as none. The fit misses the energies by 0.26 meV per spin, where those energies span 1.3 meV per spin. The spins are Mn 4.0 μB, by the orders' net moments.", "The chief couplings in meV, each with the first atom's number of such neighbours and how their spins lie: Mn–Mn −0.18 (4 at 6.82 Å, half opposed), +0.27 (2 at 7.59 Å, parallel).", "All of one atom's couplings add up to: Mn +0.55 meV. In such a sum each counts as positive where it favours this order. In the model, parallel spins lie 0.35 meV per spin above this order, with the structure held.", "Cooled in UppASD, the model ends in another collinear order, 0.35 meV per spin below this order. That gain is 56.5% of the cooled state's energy. In that state the Mn–Mn pairs at 6.82 Å that are parallel in this order have a mean cosine of −1.00. The gain is under twice what the fit misses its own energies by, so it doesn't show which state is really lower.", "In a classical Monte Carlo (UppASD) the cooled state orders at 3.4 K, against 4.9 K in mean field. That state isn't the collinear order that was calculated. The Curie–Weiss temperature is −0.63 K for these classical spins.", "The remaining notes are on the crystal's structure and ground state.", "The magnetic order is undecided, since the lowest states are too close to rank with confidence.", "The gap depends on the order: in r²SCAN+U and on the same k-points, another state, with a net moment of 4.0 μB per formula unit, has a gap that is 0.13 eV narrower."]}, "run_times": {"this_property": ["r²SCAN+U single point, 10 runs (28 atoms, spin-polarised): from 12 s to 22 s (both of those: 36 k-points) on 16 vCPUs (Intel Xeon), summing to 2.6 min.", "UppASD, classical Heisenberg Monte Carlo temperature scan with the model's ground state (2 spins and 6 couplings per cell, supercells of some thousands of spins): 25 s on 16 vCPUs (AMD EPYC).", "Together these used 49 vCPU-minutes."]}}